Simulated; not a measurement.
{"formula": "K2NaBiBr6", "space_group": "P2_1/c", "property": "effective masses", "method": {"name": "r²SCAN+rVV10 without spin–orbit coupling or phonons, as the bare bands' conductivity masses, averaged over each edge's carriers at 300 K", "program": "The DFT code and BoltzTraP2 26.3.1"}, "notes": ["A carrier's mass is the harmonic mean over directions.", "The distance to the next band is the least at one k-point, among the states within 0.1 eV of the edge.", "Spin–orbit coupling on its heavy atoms can change the masses markedly.", "Coordinates of k are in the reciprocal axes of the conventional cell.", "The remaining notes are on the crystal's structure and ground state.", "Without spin–orbit coupling, the gap in r²SCAN+rVV10 of a compound of Pb, Bi or Po can be far wider than the real one, as it is in PbTe and Bi₂Te₃.", "With spin–orbit coupling a gap in r²SCAN+rVV10 is usually too narrow, so it needn't be nearer the real one than the gap without."], "caution": "Some of these results are doubtful; see the notes after them.", "structure": {"cell": {"a": 7.415, "b": 8.083, "c": 13.059, "beta": 123.66}, "sites": [["K", "4e", 0.2111, 0.094, 0.7483], ["Na", "2a", 0, 0, 0], ["Bi", "2d", 0.5, 0, 0.5], ["Br", "4e", 0.1252, 0.185, 0.4431], ["Br", "4e", 0.267, 0.6943, 0.4428], ["Br", "4e", 0.3714, 0.0309, 0.2504]], "relaxed_in": "r²SCAN+rVV10", "starting_structure": "a calculated one from the Alexandria database"}, "values": {"electron_mass_mₑ": 1.1, "electron_masses_by_direction_mₑ": {"along b": 0.66, "at 25° from the normal to the bc plane": 1.3, "at 5° from [10−1]": 1.9}, "electron_density_of_states_mass_mₑ": 1.1, "effective_density_of_conduction_states_at_300_K_per_cm3": 3.1e+19, "conduction_bottom_at": "zone-boundary point k = (0.5, 0, 0)", "distance_to_the_next_conduction_band_eV": 0.03, "hole_mass_mₑ": 12, "hole_masses_by_direction_mₑ": {"at 2° from [10−1]": 8.6, "at 22° from the normal to the bc plane": 13, "along b": 16}, "hole_density_of_states_mass_mₑ": 13, "effective_density_of_valence_states_at_300_K_per_cm3": 1.2e+21, "valence_top_at": "near k = (0.03, 0.28, −0.42)", "distance_to_the_next_valence_band_eV": 0.0}, "ground_state": {"method": "r²SCAN+rVV10", "program": "dft", "energy_above_hull_meV_per_atom": 12, "magnetic_order": "none"}, "notes_on_the_results": {"notes": ["HSE06 puts the valence top at zone-boundary point k = (0, 0.5, 0.5), so the holes' masses may differ from these.", "The remaining notes are on the crystal's structure and ground state.", "An estimate puts this formula's other structure higher. It rests on a stored DFT result in the DFT code's r²SCAN, shifted by a fit to the scale of the DFT code's r²SCAN+rVV10. Only the shift depends on a structure that a learned potential relaxed."], "on_the_method": {"known_error": "We have no test on bands as narrow as its holes', whose masses depend strongly on the functional, and whose real carriers often hop as small polarons."}}, "run_times": {"this_property": ["r²SCAN+rVV10 single point with band energies, 5 runs (20 atoms, 18 k-points): from 18 s (bands at 32 k-points) to 95 s (bands at 320 k-points) on 16 vCPUs (Intel Xeon), summing to 4.6 min.", "r²SCAN+rVV10 single point with band energies (20 atoms, 18 k-points, bands at 1 k-point): 21 s on 4 vCPUs (Intel Xeon).", "BoltzTraP2, band interpolation and Boltzmann transport (20 atoms, 12 bands, 381 irreducible k-points): 4 s on 4 vCPUs (AMD EPYC).", "Together these used 76 vCPU-minutes."]}}